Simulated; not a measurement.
{"formula": "KAg2Sb2", "space_group": "C2/m", "property": "Mössbauer parameters", "of": {"nucleus": "121Sb"}, "method": {"name": "r²SCAN+rVV10", "program": "dft", "known_error": "In our tests its isomer shifts missed 16 measured ones by 0.5 mm/s on average, and its quadrupole couplings missed 83 measured ones of various elements, three of them Sb's, by 10% in the median."}, "notes": ["The parameters are for atoms at rest. Velocities are for the γ ray of 37.13 keV. The coupling is eQVzz, for the ground level's tabulated quadrupole moment Q of −543 mb (Stone, IAEA, INDC(NDS)-0833, 2021).", "The isomer shift is against InSb, from the density at the nucleus by a straight line that is fitted to the measured shifts of 16 sites. In our tests that line put InSb itself at +0.47 mm/s, and not at zero. How well it ranks similar crystals hasn't been tested.", "Spin–orbit coupling is left out, which can move the gradients at and beside Sb. In our tests it moved some heavy elements' by next to nothing, and Bi's in Bi₂Se₃ by over half."], "caution": "The crystal's structure or ground state is in some doubt; see the notes after the results.", "values": {"sites": {"Sb": {"isomer_shift_mm_per_s": -0.22, "quadrupole_coupling_mm_per_s": -9.4, "Vzz_1e21_V_per_m2": 21.4, "asymmetry": 0.18, "Vzz_axis": "towards a neighbouring Sb"}}}, "structure": {"cell": {"a": 12.27, "b": 4.725, "c": 4.864, "beta": 110.97}, "sites": [["K", "2a", 0, 0, 0], ["Ag", "4i", 0.2486, 0, 0.8114], ["Sb", "4i", 0.3768, 0, 0.4192]], "relaxed_in": "r²SCAN+rVV10", "starting_structure": "a guess, made by putting other elements into another crystal's structure, and relaxing or resizing it with learned potentials"}, "ground_state": {"method": "r²SCAN+rVV10", "program": "dft", "energy_above_hull_meV_per_atom": 0, "magnetic_order": "none"}, "notes_on_the_results": {"notes": ["By Löwdin's projections, Sb's valence shell holds 1.73 s and 3.89 p electrons, of which the p orbital along the axis of Vzz holds 1.05 electrons, and the two across it 1.42 each on average. These counts move charge from anions to cations, so they compare only between sites with like neighbours, and to about 0.03 electron. In our tests such counts followed large changes of a gradient, but not always those of about 10%. In a few test crystals an s electron was worth about −19 mm/s of shift, and a p electron +1.", "The remaining notes are on the crystal's structure and ground state.", "Learned potentials relaxed some other structures of this formula and put them higher, and DFT didn't calculate them, so one may still be lower."]}, "run_times": {"this_property": ["r²SCAN+rVV10 single point with electric field gradients, 2 runs (5 atoms): 23 s (1,620 k-points) and 32 s (3,087 k-points) on 16 vCPUs (Intel Xeon).", "r²SCAN+rVV10 single point (5 atoms, 768 k-points): 12 s on 16 vCPUs (Intel Xeon).", "Together these used 18 vCPU-minutes."]}}